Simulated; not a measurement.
{"formula": "ScZrSb", "space_group": "I4/mmm", "property": "Mössbauer parameters", "of": {"nucleus": "121Sb"}, "method": {"name": "r²SCAN", "program": "dft", "known_error": "In our tests its isomer shifts missed 16 measured ones by 0.5 mm/s on average, and its quadrupole couplings missed 83 measured ones of various elements, three of them Sb's, by 10% in the median."}, "notes": ["The parameters are for atoms at rest. Velocities are for the γ ray of 37.13 keV. The coupling is eQVzz, for the ground level's tabulated quadrupole moment Q of −543 mb (Stone, IAEA, INDC(NDS)-0833, 2021).", "The isomer shift is against InSb, from the density at the nucleus by a straight line that is fitted to the measured shifts of 16 sites. In our tests that line put InSb itself at +0.47 mm/s, and not at zero. How well it ranks similar crystals hasn't been tested.", "Spin–orbit coupling is left out, which can move the gradients at and beside Sb. In our tests it moved some heavy elements' by next to nothing, and Bi's in Bi₂Se₃ by over half."], "structure": {"cell": {"a": 4.169, "c": 15.924}, "sites": [["Sc", "4e", 0, 0, 0.174], ["Zr", "4c", 0, 0.5, 0], ["Sb", "4e", 0, 0, 0.3588]], "relaxed_in": "r²SCAN", "starting_structure": "a calculated one from the Alexandria database"}, "values": {"sites": {"Sb": {"isomer_shift_mm_per_s": 2.12, "quadrupole_coupling_mm_per_s": 0.2, "Vzz_1e21_V_per_m2": -0.46, "asymmetry": 0, "Vzz_axis": "along c (towards a neighbouring Sc)"}}}, "ground_state": {"method": "r²SCAN", "program": "dft", "energy_above_hull_meV_per_atom": 7, "magnetic_order": "none"}, "notes_on_the_results": {"notes": ["By Löwdin's projections, Sb's valence shell holds 1.52 s and 3.97 p electrons, of which the p orbital along the axis of Vzz holds 1.33 electrons, and the two across it 1.32 each on average. These counts move charge from anions to cations, so they compare only between sites with like neighbours, and to about 0.03 electron. In our tests an imbalance of under 0.2 electron followed the gradient poorly. In a few test crystals an s electron was worth about −19 mm/s of shift, and a p electron +1.", "The remaining notes are on the crystal's structure and ground state.", "The crystal lies 7 meV per atom above another structure of this formula, one from our own calculations in space group P4/nmm."]}, "run_times": {"this_property": ["r²SCAN single point with electric field gradients (6 atoms, 3,087 k-points): 13 s on 16 vCPUs (AMD EPYC).", "r²SCAN single point with electric field gradients (6 atoms, 1,600 k-points): 20 s on 4 vCPUs (AMD EPYC).", "r²SCAN single point (6 atoms, 800 k-points): 15 s on 4 vCPUs (AMD EPYC).", "Together these used 5.8 vCPU-minutes."]}}